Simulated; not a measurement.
{"formula": "TlHgCoCl5", "space_group": "C2/c", "property": "refractive index and optical absorption", "method": {"name": "r²SCAN+U+rVV10 by independent particles, moved to HSE06's gap, without excitons, local fields, phonons or spin–orbit coupling", "program": "dft", "known_error": "We have no test on magnets, and in our tests on 54 other crystals with direct gaps over 1.2 eV, it missed the refractive index measured below the gap by 3% on average."}, "notes": ["In a magnet one shift for all transitions is crude, and those within an ion's own shell, which colour many such crystals, are missing. If p, d or f levels of Tl and Hg form a band edge, spin–orbit coupling mixes them, which can brighten a weak or forbidden transition, though not one that parity forbids, and can shrink the spread between polarisations.", "The onsets share the error of HSE06's gap. In our tests on 44 magnetic insulators of 3d metals, HSE06 missed the measured gap, mostly an edge of absorption, by 0.7 eV on average, and was usually too wide.", "The remaining notes are on the crystal's structure and ground state.", "In our tests on five chlorides and bromides, the gap in r²SCAN with a U was up to 1.5 eV too narrow.", "r²SCAN+U+rVV10 can choose the wrong magnetic order, or give one to a crystal that really has none."], "caution": "The crystal's structure or ground state is in some doubt; see the notes after the results.", "values": {"refractive_index_at_long_wavelengths": 1.96, "electronic_permittivity": 3.84, "refractive_index_at_589_nm": 2.03, "refractive_index_at_589_nm_by_polarisation": {"perpendicular to the bc plane": 1.99, "along b": 2.04, "along c": 2.06}, "birefringence_at_long_wavelengths": 0.056, "birefringence_at_589_nm": 0.065, "abbe_number": 17, "onset_of_direct_absorption_at_1_per_μm_eV": 3.23, "onset_above_band_gap_eV": 0.19, "onset_of_direct_absorption_at_10_per_μm_eV": 3.97, "direct_absorption_at_589_nm_per_μm": 0, "efficiency_of_an_ideal_solar_cell_0.5_μm_thick_by_direct_absorption_percent": 3.0}, "structure": {"cell": {"a": 8.725, "b": 11.951, "c": 8.942, "beta": 111.71}, "sites": [["Tl", "4e", 0, 0.3579, 0.25], ["Hg", "4a", 0, 0, 0], ["Co", "4e", 0, 0.6837, 0.25], ["Cl", "4e", 0, 0.0902, 0.25], ["Cl", "8f", 0.1246, 0.2095, 0.6185], ["Cl", "8f", 0.1774, 0.4237, 0.9517]], "relaxed_in": "r²SCAN+U+rVV10 (U = 2.3 eV on Co)", "starting_structure": "a calculated one from the Alexandria database"}, "ground_state": {"method": "r²SCAN+U+rVV10", "program": "dft", "energy_above_hull_meV_per_atom": 51, "magnetic_order": "antiferromagnetic", "kind_of_order_is_decided_in_this_method": false}, "notes_on_the_results": {"notes": ["Every transition is moved up by 0.69 eV, which makes the least direct gap 3.04 eV, as in HSE06. That is also its band gap.", "The transition across r²SCAN+U+rVV10's least direct gap is weak: its Kane energy 2|p|²/m is 0.09 eV, as a mean over polarisations. The first transition at that point whose mean Kane energy is 1 eV or more lies 1.48 eV higher.", "Some polarisation reaches 1 per μm at 3.06 eV, and at 3.39 eV all of them do, a spread of 0.33 eV. The first polarisation lies along b and the last along c, 90° apart. In between, the strongest absorption falls back to 1.4 per μm, at 3.18 eV.", "Up to 10 eV, the mean ε₂, smoothed by 0.1 eV, has peaks of 2.0 at 4.5 eV and 4.9 at 6.9 eV.", "Sunlight (AM1.5G) offers 1.6 mA/cm² above the band gap of 3.04 eV, of which a film 500 nm thick on a mirror, with no reflection at its front, absorbs 1.2. With only the radiative loss of a perfect absorber with that gap, a film's efficiency would be 3.0%.", "The remaining notes are on the crystal's structure and ground state.", "The magnetic order is undecided, since the lowest states are too close to rank with confidence.", "The gap depends on the order: in r²SCAN+U+rVV10 and on the same k-points, another state, with a net moment of 3.0 μB per formula unit, has a gap that is 0.10 eV narrower."]}, "run_times": {"this_property": ["HSE06 single point with band energies (32 atoms, 8 k-points, bands at 4 k-points, spin-polarised): 2.1 min on 32 vCPUs (Intel Xeon).", "r²SCAN+U+rVV10 single point with independent-particle optics (32 atoms, 48 k-points, 24-point k-mesh for the optics, 344 bands, k·p interpolation between the k-points, spin-polarised): 6.2 min on 16 vCPUs (Intel Xeon).", "r²SCAN+U+rVV10 single point with independent-particle optics (32 atoms, 48 k-points, 1 k-point for the optics, 77 empty bands, spin-polarised): 2.3 min on 16 vCPUs (Intel Xeon).", "Together these used 3.4 vCPU-hours."]}}